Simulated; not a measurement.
{"formula": "NaTl2MoF6", "space_group": "Fm-3m", "property": "magnetic ground state among collinear orders", "method": {"name": "r²SCAN+U (U = 2.7 eV on Mo)", "program": "dft", "known_error": "On oxides and halides with a U in our tests, it told rightly whether a magnet has a net moment or is an antiferromagnet in 158 of 184, missed measured ordered moments by 0.3 μB on average, and gave an order to 10 of 11 that really have none. Its competing phases and elements may have used one too. Put on one zero, their energies agreed within 0.13 meV per atom in nine of ten, but about one magnetic run in fifty ended in another state."}, "notes": ["The moments are spins alone, and a site's is that within a sphere whose radius is about 0.4 of its atom's shortest bond. That holds only a third to three quarters of a 4d or 5d ion's spin.", "The values with spin–orbit coupling rest on a further run, with no atom moved and the spins started along c. All the others leave it out.", "The gap in r²SCAN+U may be too narrow, but a U on Mo or W can also open a gap in a crystal that is really a metal."], "caution": "Some of these results are doubtful; see the notes after them.", "structure": {"cell": {"a": 8.615}, "sites": [["Na", "4a", 0, 0, 0], ["Tl", "8c", 0.25, 0.25, 0.25], ["Mo", "4b", 0.5, 0.5, 0.5], ["F", "24e", 0.2605, 0, 0]], "relaxed_in": "r²SCAN+U (U = 2.7 eV on Mo)", "starting_structure": "a measured one from the Crystallography Open Database"}, "values": {"magnetic_order": "ferromagnetic", "kind_of_order_is_decided_in_this_method": false, "net_moment_μB_per_formula_unit": 3.0, "magnetisation_T": 0.22, "site_moments_μB": {"Mo": 1.74, "F": 0.03}, "with_spin_orbit": {"sizes_of_spin_moments_μB": {"Mo": 1.74}, "net_spin_moment_μB_per_formula_unit": 3.0}, "without_it_on_the_same_k_points": {"sizes_of_spin_moments_μB": {"Mo": 1.74}, "net_spin_moment_μB_per_formula_unit": 3.0}, "list_of_orders": [{"order": "spins opposed in 2/3 of the Mo–Mo pairs at 6.09 Å", "energy_meV_per_magnetic_atom": -0.1}, {"order": "spins opposed in half of the Mo–Mo pairs at 6.09 Å", "energy_meV_per_magnetic_atom": -0.1}, {"order": "parallel spins", "energy_meV_per_magnetic_atom": 0}, {"order": "no moments", "energy_meV_per_magnetic_atom": 3870}]}, "ground_state": {"method": "r²SCAN+U", "program": "dft", "energy_above_hull_meV_per_atom": 0}, "notes_on_the_results": {"notes": ["By their coarse meshes of k-points, the list's energies can be several meV off.", "The lowest orders that were compared lie within 1 meV per magnetic atom of each other, so in this method the crystal would order only below about 10 K, if at all, unless other pairs of spins couple more strongly.", "The magnetic order is undecided, since the lowest states are too close to rank with confidence. One of them has opposed spins and no net moment, and the values are for another.", "No state is clearly lower than this one, of those found from four collinear starts. The list's distances and energies, per Mo, are from rougher runs with fewer k-points, on the structure relaxed from parallel spins. With the full k-points, and relaxed only where that promised a gain, the best other state lies 0.1 meV per Mo lower. That is so slight that parallel spins are shown by convention. In the rougher runs, an opposed order at −0.1 meV per Mo has a gap in r²SCAN+U that is 0.11 eV wider than parallel spins'. In the list, the state at +3870 is a metal."]}}